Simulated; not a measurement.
{"formula": "K3FeTe2O9", "space_group": "P-3m1", "property": "relaxed structure and formation energy", "method": {"name": "r²SCAN+U (U = 2.5 eV on Fe)", "program": "dft", "known_error": "On oxides and halides with a U in our tests, it missed measured formation enthalpies by 0.03 eV per atom and volumes by 1% on average. Its competing phases and elements may have used any of our builds. Put on one zero, their energies agreed within 0.13 meV per atom in nine of ten, but about one magnetic run in fifty ended in another state."}, "notes": ["A learned potential took the relaxation's first steps, and DFT finished it. No distortion of lower symmetry was looked for, except any that an order of spins or orbitals brings, so the crystal may be unstable against one.", "The values with spin–orbit coupling rest on a further run, with no atom moved and the spins started along c. All the others leave it out.", "The hull is built from a list of measured and predicted phases of these elements, in the same method. Most of those were relaxed by a learned potential and then loosely by DFT, which in a few left the potential's cell as it was.", "The energies of the metals with a U, and of O₂, F₂ and Cl₂, each have a shift that is fitted to measured formation enthalpies.", "The states at the Fermi level are averaged over about 0.1 eV.", "A label such as K1 counts that element's sites, in the structure's order.", "The formation energy is relative to bcc K, Fe's fitted energy, trigonal Te and O₂'s fitted energy.", "Our list of phases has no other structure of this formula, so none was compared.", "A non-collinear magnetic order, of which none was calculated, may be lower.", "r²SCAN+U can choose the wrong magnetic order, or give one to a crystal that really has none."], "caution": "Some of these results are doubtful; see the notes after them.", "values": {"formation_energy_eV_per_atom": -1.531, "energy_above_hull_meV_per_atom": 71, "band_gap_eV": 0.0, "states_at_fermi_level_per_eV_per_atom": 0.03, "unenhanced_sommerfeld_coefficient_mJ_per_K2_per_mol_of_atoms": 0.07, "density_g_per_cm3": 5.17, "volume_Å3_per_atom": 12.24, "magnetic_order": "antiferromagnetic", "kind_of_order_is_decided_in_this_method": true, "net_moment_μB_per_formula_unit": 0.0, "formation_energy_with_spin_orbit_eV_per_atom": -1.522, "band_gap_with_spin_orbit_eV": 0.0, "states_at_fermi_level_with_spin_orbit_per_eV_per_atom": 0.03, "dimensions_of_bonding": 3, "is_polar": false, "nearest_neighbours_Å": {"Te–O": 1.88, "Fe–O": 2.03, "K–O": 2.76}, "neighbours": {"K1": "12 O (6 at 2.76 and 6 at 2.79 Å) [KO₁₂ cuboctahedron]", "K2": "12 O (9 at 2.79 and 3 at 2.81 Å) [KO₁₂ cuboctahedron]", "Fe": "6 O at 2.03 Å [FeO₆ octahedron]", "Te": "6 O (3 at 1.88 and 3 at 2.01 Å) [TeO₆ octahedron]", "O1": "2 Te at 2.01 Å (180° apart) and 4 K (2 at 2.79 and 2 at 2.81 Å)", "O2": "1 Te at 1.88 Å, 1 Fe at 2.03 Å (Te–O–Fe 177°) and 4 K (1 at 2.76 and 3 at 2.79 Å)"}, "shortest_distances_of_other_pairs_Å": {"K–Fe": 3.4, "K–K": 3.91}, "lowest_mixture_of_other_formulas": [{"formula": "K2TeO4", "space_group": "C2/c", "share_of_atoms": 0.7, "formation_energy_eV_per_atom": -1.643, "structure_is_from": "our own calculations"}, {"formula": "Fe2TeO6", "space_group": "P4_2/mnm", "share_of_atoms": 0.3, "formation_energy_eV_per_atom": -1.507, "structure_is_from": "the Materials Project"}], "energy_above_that_mixture_meV_per_atom": 71}, "structure": {"cell": {"a": 5.57, "c": 6.836}, "sites": [["K", "1a", 0, 0, 0], ["K", "2d", "1/3", "2/3", 0.3379], ["Fe", "1b", 0, 0, 0.5], ["Te", "2d", "1/3", "2/3", 0.8242], ["O", "3e", 0.5, 0, 0], ["O", "6i", 0.1698, 0.8302, 0.6744]], "relaxed_in": "r²SCAN+U (U = 2.5 eV on Fe)", "before_relaxation": {"source": "a calculated one from the Alexandria database", "space_group": "P-3m1", "cell": {"a": 5.669, "c": 6.947}, "sites": [["K", "1a", 0, 0, 0], ["K", "2d", "1/3", "2/3", 0.3361], ["Fe", "1b", 0, 0, 0.5], ["Te", "2d", "1/3", "2/3", 0.823], ["O", "3e", 0.5, 0, 0], ["O", "6i", 0.1698, 0.8302, 0.6728]]}}, "notes_on_the_results": {"notes": ["Through its 6 O, Fe shares corners with 6 Te. Through its 6 O, Te shares corners with 3 Fe and 3 Te (Te–O–Te 180°). That count leaves out K.", "Occupations of the d shells' natural orbitals, out of 1 for each spin, with U = 2.5 eV on Fe: Fe, majority 1.00 × 3, 0.98 × 2 and minority 0.20 × 2, 0.12 × 3.", "The electrons with a U may settle in several states, and this is the lowest that a search found in this cell.", "It has no gap, as the valence and conduction bands overlap, by at least 0.26 eV.", "With spin–orbit coupling it has no gap, as the valence and conduction bands overlap by at least 0.25 eV. Without it there is none, as they overlap by at least 0.26 eV. The two overlaps come from different k-points, so a change in them needn't all be the coupling's.", "The crystal comes out as a metal with its U, which suits insulators: a U favours moments, and an order of charges or orbitals that would open a gap can be missed."]}, "run_times": {"relaxation_and_ground_state": ["The learned potential PET-OMat, first guess at the structure, which DFT may not use (15 atoms): 6 s on 4 vCPUs (AMD EPYC).", "r²SCAN+U single point, 4 runs (15 atoms, spin-polarised): from 11 s (4×4×4 k-mesh) to 25 s (144 k-points, light settings) on 4 vCPUs (Intel Xeon), summing to 67 s.", "r²SCAN+U single point, 8 runs (spin-polarised): from 10 s (30 atoms, 24 k-points, light settings) to 59 s (30 atoms, 270 k-points) on 16 vCPUs, summing to 2.8 min.", "r²SCAN+U search for the lowest filling of the orbitals, 2 runs (spin-polarised, light settings): 9 s (15 atoms, 18 k-points) and 13 s (30 atoms, 12 k-points) on 4 vCPUs (Intel Xeon).", "r²SCAN+U relaxation, 2 runs (spin-polarised): 22 s (15 atoms, 288 k-points, 6 steps) and 54 s (30 atoms, 120 k-points, 5 steps) on 16 vCPUs (Intel Xeon).", "r²SCAN+U single point (15 atoms, 144 k-points, light settings): 22 s on 4 vCPUs (Intel Xeon).", "r²SCAN+U single point with band energies, 2 runs (30 atoms, 270 k-points, spin-polarised): 66 s (bands at 17 k-points) and 82 s (bands at 164 k-points) on 16 vCPUs (Intel Xeon).", "r²SCAN+U single point with density of states (30 atoms, 72 k-points, 576-point k-mesh for the density of states, spin-polarised): 61 s on 16 vCPUs (Intel Xeon).", "r²SCAN+U+SOC single point with density of states (30 atoms, 72 k-points, 576-point k-mesh for the density of states): 6.0 min on 16 vCPUs (Intel Xeon).", "r²SCAN+U+SOC single point with band energies (30 atoms, 72 k-points, bands at 12 k-points): 1.9 min on 16 vCPUs (Intel Xeon).", "Together these used 4.2 vCPU-hours."]}}